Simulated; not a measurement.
{"formula": "Ti6CO2", "space_group": "Pnnm", "property": "orbital make-up of the electronic states", "method": {"name": "r²SCAN, with Löwdin's projections of the states", "program": "our DFT code", "known_error": "In our tests on 61 crystals, our DFT code and VASP agreed within 0.05 eV on a centre and 1 point on a share nine times in ten, but another choice of orbitals often changes a share by 10 to 60% of itself, and typically moves a centre by 0.1 eV, or by 0.3 for an early metal's d and 0.7 for a metal's p."}, "notes": ["Our DFT code projects the states on free atoms' orbitals, made orthogonal by Löwdin's method, and our own script averages over energy, so counts and shares are approximate.", "A shell's centre is the mean energy of the middle 80% of its filled states, over all its element's atoms, and its marks are the means around their 10% and 90% points. Its count includes its share of the bonds, so a formally empty shell has one too.", "What a shell has below the lowest energy that is counted, as in the 2s bands of N, O and F, is left out, so its count can be short.", "Energies are from the Fermi level, and states are counted down to −12 eV. A shell may have gaps between its marks, so its centre is a mean and needn't be a level. Weight in a distant band can pull a mark far out, and the centre too.", "Densities of states are of both spins, and are converged to about 5%, except beside narrow peaks and in dips. Those at the Fermi level are averaged over about 0.1 eV, so beside a steep edge they take in its tail.", "The rest of the states lies in shells that aren't named, such as most elements' outer s, or in no orbital, as between the atoms. Most metals' empty p shells aren't projected on, so their neighbours' counts and shares take in part of that weight."], "values": {"filled_shells": {"Ti 3d": {"electrons_per_atom": 2.8, "centre_eV": -1.75, "lower_mark_eV": -6.3, "upper_mark_eV": -0.3}, "C 2p": {"electrons_per_atom": 3.4, "centre_eV": -3.75, "lower_mark_eV": -4.4, "upper_mark_eV": -2.3}, "O 2p": {"electrons_per_atom": 4.9, "centre_eV": -7.32, "lower_mark_eV": -7.9, "upper_mark_eV": -6.2}}, "states_at_the_fermi_level_per_eV_per_atom": 0.71, "mean_states_per_eV_per_atom_in_ranges_from_the_fermi_level": {"−1.5 to 0 eV": 0.89, "−0.3 to 0 eV": 0.83, "0 to 0.3 eV": 0.58, "0 to 1.5 eV": 0.58}, "shares_at_the_fermi_level_percent": {"Ti 3d": 87, "C 2p": 3, "O 2p": 2, "the rest": 8}, "states_at_the_fermi_level_per_eV_per_atom_of_its_element": {"Ti 3d": 0.93, "C 2p": 0.17, "O 2p": 0.065}}, "structure": {"cell": {"a": 4.769, "b": 5.206, "c": 8.977}, "sites": [["Ti", "4g", 0.2527, 0.33, 0], ["Ti", "8h", 0.2474, 0.3319, 0.333], ["C", "2a", 0, 0, 0], ["O", "4f", 0, 0.5, 0.1632]], "relaxed_in": "r²SCAN", "starting_structure": "a calculated one from the Alexandria database"}, "ground_state": {"method": "r²SCAN", "program": "our DFT code", "energy_above_hull_meV_per_atom": 30, "magnetic_order": "none"}, "notes_on_the_results": {"notes": ["Within 1.5 eV of the Fermi level the density of states, per eV and atom and averaged over about 0.1 eV, is highest (1.22) at −1.20 eV. It stays above half of that from −1.58 to +0.13 eV, which reaches beyond those 1.5 eV. Within 1.5 eV of the Fermi level it is lowest (0.36) at +0.60 eV."]}, "run_times": {"this_property": ["Our DFT code, r²SCAN single point with density of states (18 atoms, 224 k-points, 1,456-point k-mesh for the density of states): 54 s on 16 vCPUs (AMD EPYC)."]}}